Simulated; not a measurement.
{"formula": "C3H7CoNO7", "space_group": "P2_12_12_1", "property": "magnetic ordering temperature, exchange couplings and magnons", "method": {"name": "r²SCAN+U+rVV10 (U = 2.3 eV on Co) fit to collinear orders' energies, with a classical Monte Carlo", "program": "The DFT code and UppASD 6.0.2", "known_error": "On oxides and fluorides with a U it was mostly too low, and came within a quarter of the measured ordering temperature for 7 of 9 in our first test but only 1 of 11 in a second, where it gave 0.1 to 2 times the measured one, and it was far too high for a ferromagnetic iodide."}, "notes": ["The couplings are from the energies of collinear orders, with the relaxed crystal held. 15 runs were made, in cells of up to 152 atoms. The k-meshes have 8 to 18 points.", "The magnons are from linear spin-wave theory without anisotropy.", "The Curie–Weiss temperature is much rougher than an ordering temperature, and can have the wrong sign where couplings compete.", "A coupling's neighbours are the number of such pairs that an atom of its first site has, on average.", "With the same couplings, quantum spins S would have mean-field and Curie–Weiss temperatures (S + 1)/S times as large as these classical ones.", "With a U the couplings and magnons may still be too strong. Classical spins order too low, which can hide that in the temperature.", "The remaining notes are on the crystal's structure and ground state.", "In our tests on oxides, the gap in r²SCAN with a U missed measured ones by 0.5 eV on average, and was about as often too wide as too narrow.", "r²SCAN+U+rVV10 can choose the wrong magnetic order, or give one to a crystal that really has none."], "values": {"neel_temperature_K": 17, "mean_field_temperature_K": 24, "curie_weiss_temperature_K": -25, "model_keeps_the_order": true, "magnon_bandwidth_meV": 4.2, "fastest_magnon_speed_km_per_s": 2.4, "slowest_magnon_speed_km_per_s": 1.8, "mean_spins_with_what_they_induce_μB": {"Co": 3.0}, "chief_couplings": [{"pair": "Co–Co", "distance_Å": 5.76, "neighbours": 2, "spins": "opposed", "J_meV": -0.79}, {"pair": "Co–Co", "distance_Å": 5.79, "neighbours": 2, "spins": "opposed", "J_meV": -1.02}, {"pair": "Co–Co", "distance_Å": 5.93, "neighbours": 2, "spins": "opposed", "J_meV": -1.34}, {"pair": "Co–Co", "distance_Å": 7.01, "neighbours": 2, "spins": "parallel", "J_meV": 0.0}, {"pair": "Co–Co", "distance_Å": 7.64, "neighbours": 2, "spins": "parallel", "J_meV": -0.01}, {"pair": "Co–Co", "distance_Å": 7.73, "neighbours": 2, "spins": "parallel", "J_meV": -0.01}, {"pair": "Co–Co", "distance_Å": 7.95, "neighbours": 2, "spins": "parallel", "J_meV": 0.0}]}, "structure": {"cell": {"a": 7.638, "b": 7.727, "c": 12.762}, "sites": [["N", "4a", -0.0008, 0.134, 0.2683], ["H", "4a", 0.0471, 0.659, 0.719], ["H", "4a", 0.0587, 0.1029, 0.3391], ["H", "4a", 0.092, 0.7313, 0.2193], ["H", "4a", 0.0933, 0.1737, 0.2137], ["H", "4a", 0.0935, 0.8091, 0.0402], ["H", "4a", 0.205, 0.5281, 0.2909], ["H", "4a", 0.2317, 0.7109, 0.4664], ["Co", "4a", 0.0606, 0.9931, 0.5864], ["C", "4a", 0.078, 0.2227, 0.7636], ["C", "4a", 0.1848, 0.2777, 0.0363], ["C", "4a", 0.1815, 0.7856, 0.973], ["O", "4a", 0.043, 0.3578, 0.0401], ["O", "4a", 0.0848, 0.4867, 0.2735], ["O", "4a", 0.1054, 0.3683, 0.8054], ["O", "4a", 0.1443, 0.6681, 0.9096], ["O", "4a", 0.1857, 0.1184, 0.4643], ["O", "4a", 0.1851, 0.1483, 0.7039], ["O", "4a", 0.2398, 0.182, 0.1098]], "relaxed_in": "r²SCAN+U+rVV10 (U = 2.3 eV on Co)", "starting_structure": "a measured one from the Crystallography Open Database"}, "ground_state": {"method": "r²SCAN+U+rVV10", "program": "dft", "energy_above_hull_meV_per_atom": 222, "magnetic_order": "antiferromagnetic"}, "notes_on_the_results": {"notes": ["They are fitted to E = −Σ J e·e over pairs of unit vectors, so a positive J favours parallel spins. There are 7 couplings, out to 8.0 Å, which take in those of longer bonds. The fit misses the energies by 0.00 meV per spin, where those energies span 6.3 meV per spin.", "All of one atom's couplings add up to: Co +6.26 meV. In such a sum each counts as positive where it favours this order. In the model, parallel spins lie 6.3 meV per spin above this order, with the structure held.", "In the model this order is stable against every small turn, so no spiral, canting or other order lies lower."]}, "run_times": {"this_property": ["r²SCAN+U+rVV10 single point, 15 runs (spin-polarised): from 38 s (76 atoms, 18 k-points) to 3.1 min (152 atoms, 9 k-points) on 16 vCPUs (Intel Xeon), summing to 23 min.", "UppASD, classical Heisenberg Monte Carlo temperature scan with the model's ground state and spin waves (4 spins and 28 couplings per cell, supercells of some thousands of spins): 19 s on 16 vCPUs (AMD EPYC).", "Together these used 6.2 vCPU-hours."]}}